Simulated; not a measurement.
{"material": "amorphous Sn₇₂Mg₁₅W₁₃ oxide", "family": "amorphous oxide semiconductors", "design": {"base": "Sn", "second": "W", "second_percent": 13, "third": "Mg", "third_percent": 15, "fourth": null, "fourth_percent": 0}, "nominal_atomic_percent": {"Mg": 5.03, "O": 66.44, "Sn": 24.16, "W": 4.36}, "method": "One cell of this glass, which learned potentials quenched from the melt and DFT then relaxed. One cell's values scatter about the glass's. Springs kept the hot anions from pairing. So fast a quench leaves more disorder than a real glass has, and the composition may really crystallise or unmix. VASP then calculated the cells in r²SCAN+rVV10 at one k-point, without spin. A cell counts as relaxed if no force is over 0.15 eV/Å. A learned potential proposes how the ions follow a strain or a field, and directions in which it slides are pinned. That can leave one cell's modulus a fifth too high. The moduli are Voigt's averages, an upper bound. Neighbours are counted within 1.32 times the cation's usual distance to its three nearest anions, and their means are over the cations. The mean bond length averages each kind of bond's median. The formation energy is from the elements' crystals and molecules, whose runs had their own cutoff and k-meshes, with no correction. The electrons' responses are plain r²SCAN's. The spectrum is of independent electrons on a finer mesh, with the empty bands raised by HSE06's shift. Tauc's line is fitted where α is 30,000 to 200,000 per cm, and no gap is given where it ends well below the cells' lowest transitions. The index is at 633 nm, from ε∞ in a finite field, with that spectrum's dispersion.", "check_against_measurements": {"summary": "Against measurements on dense films and bulk glasses of oxides and oxynitrides, this method's mean error, and its root-mean-square error in a change, were: density 1% low and 5% (45 cases); Young's modulus 18% low and 21% (29 cases); index 1% high and 3% (34 cases); dielectric constant κ 3% low and 37% (76 cases); Tauc gap 13% low and 23% (31 cases, and 1 with no value). Over amorphous materials of all sorts, they were 1% high and 2% for 50 bond lengths, and 1% high and 13% for 53 coordination numbers. No formation energy or thermal conductivity was compared.", "properties": {"density": {"bar": "met", "least_change_taken_as_resolved": "12%"}, "Young's modulus": {"bar": "missed, with an error in a change of 21% (23% among films), against a bar of 11% and 64% for predicting no change", "least_change_taken_as_resolved": "26%"}, "refractive index": {"bar": "missed, with an error in a change of 4.1% among films, against a bar of 3.5% and 19% for predicting no change", "least_change_taken_as_resolved": "7%"}, "dielectric constant κ": {"bar": "missed, with an error in a change of 37% (45% among films), against a bar of 15% and 90% for predicting no change", "least_change_taken_as_resolved": "57%"}, "mean bond length": {"bar": "missed, with an error in a change of 2.7% among films, against a bar of 2% and 22% for predicting no change", "least_change_taken_as_resolved": "4%"}, "mean coordination number": {"bar": "missed, with an error in a change of 13% (15% among films), against a bar of 10% and 69% for predicting no change", "least_change_taken_as_resolved": "17%"}}}, "atoms_in_the_cell": {"Mg": 5, "O": 68, "Sn": 24, "W": 5}, "density_g_per_cm3": 5.933, "youngs_modulus_gpa": 107.504, "mean_coordination": 5.559, "mean_bond_length_angstrom": 2.023, "formation_energy_ev_per_atom": -1.943, "bulk_modulus_gpa": 91.666, "shear_modulus_gpa": 41.204, "failures": [], "structure_from_the_learned_potential": {"cubic_cell_side_angstrom": 11.183, "positions_angstrom": {"Mg": [[7.93, 2.185, 9.085], [2.355, 3.559, 6.369], [10.043, 2.834, 6.551], [6.598, 10.778, 7.233], [2.583, 8.029, 1.137]], "O": [[10.302, 0.928, 6.6], [6.427, 5.79, 0.209], [8.393, 8.238, 10.06], [10.728, 6.404, 6.494], [2.695, 1.733, 2.139], [11.092, 1.157, 1.433], [0.585, 9.724, 5.0], [3.112, 5.23, 5.23], [8.668, 3.743, 10.344], [6.44, 7.015, 3.922], [2.764, 10.505, 6.212], [4.429, 2.44, 4.291], [3.585, 2.035, 9.126], [6.6, 10.649, 11.149], [9.55, 6.34, 8.842], [6.998, 2.994, 7.588], [9.448, 6.122, 0.797], [4.276, 5.345, 2.473], [5.645, 0.456, 2.414], [10.781, 3.504, 3.157], [0.594, 5.535, 10.009], [1.881, 7.741, 5.932], [4.315, 0.771, 0.122], [7.804, 6.931, 6.053], [0.53, 3.451, 0.664], [1.859, 5.255, 7.605], [3.962, 9.399, 0.827], [6.845, 1.983, 5.0], [10.843, 10.42, 10.173], [6.994, 6.185, 8.964], [6.524, 10.213, 5.163], [8.944, 9.964, 0.889], [0.636, 6.33, 3.926], [3.209, 3.538, 0.312], [0.538, 10.255, 7.708], [9.921, 1.693, 9.431], [1.374, 6.273, 1.592], [8.008, 0.3, 8.332], [2.122, 3.923, 2.907], [0.762, 7.663, 8.337], [5.434, 2.979, 1.131], [4.338, 8.004, 5.603], [10.599, 4.043, 8.024], [5.114, 0.984, 6.442], [4.237, 3.379, 6.935], [8.997, 4.168, 5.547], [6.282, 2.077, 10.191], [9.382, 6.113, 3.736], [4.18, 7.096, 8.296], [10.593, 8.691, 2.437], [6.067, 4.699, 5.597], [5.169, 10.916, 8.575], [3.827, 10.578, 3.779], [2.925, 7.869, 3.138], [9.5, 9.024, 7.391], [0.888, 1.304, 4.061], [7.095, 4.614, 2.901], [3.397, 6.459, 11.058], [0.526, 3.556, 5.692], [7.063, 8.009, 1.566], [4.863, 4.387, 9.592], [6.646, 8.796, 7.435], [1.657, 10.295, 1.996], [5.78, 8.409, 10.335], [8.525, 1.659, 1.103], [2.015, 1.65, 6.989], [1.023, 8.528, 0.071], [2.84, 10.285, 9.285]], "Sn": [[7.68, 5.397, 4.645], [3.281, 6.545, 6.71], [1.91, 5.017, 0.162], [11.103, 10.029, 1.071], [5.457, 0.59, 4.421], [5.124, 6.481, 9.902], [2.765, 9.122, 4.716], [1.165, 9.255, 9.44], [6.163, 6.142, 2.141], [6.634, 1.332, 0.928], [9.91, 11.096, 8.379], [8.139, 7.596, 7.967], [8.347, 5.672, 10.437], [0.924, 0.347, 5.927], [4.666, 10.126, 10.284], [0.066, 8.434, 6.531], [10.582, 6.779, 2.243], [4.053, 3.263, 2.551], [3.543, 0.513, 7.688], [10.701, 4.987, 4.856], [6.307, 8.266, 5.501], [3.485, 11.079, 1.825], [2.527, 5.927, 3.445], [10.019, 2.49, 0.059]], "W": [[0.827, 2.345, 2.605], [0.13, 5.617, 8.251], [4.565, 2.823, 10.366], [7.557, 9.069, 0.227], [5.854, 3.021, 6.237]]}}, "structure_relaxed_by_dft": {"cubic_cell_side_angstrom": 11.169, "positions_angstrom": {"Mg": [[7.918, 2.183, 9.078], [2.346, 3.552, 6.356], [10.029, 2.827, 6.538], [6.59, 10.767, 7.225], [2.598, 8.0, 1.133]], "O": [[10.28, 0.921, 6.597], [6.423, 5.768, 0.207], [8.376, 8.24, 10.023], [10.71, 6.379, 6.481], [2.691, 1.738, 2.149], [11.077, 1.151, 1.433], [0.586, 9.705, 4.986], [3.111, 5.215, 5.223], [8.657, 3.733, 10.339], [6.421, 7.022, 3.909], [2.767, 10.485, 6.215], [4.431, 2.443, 4.286], [3.56, 2.029, 9.12], [6.59, 10.648, 11.135], [9.536, 6.319, 8.831], [6.983, 2.99, 7.581], [9.447, 6.156, 0.773], [4.273, 5.349, 2.477], [5.647, 0.459, 2.412], [10.764, 3.515, 3.134], [0.606, 5.529, 9.996], [1.892, 7.731, 5.941], [4.284, 0.774, 0.119], [7.802, 6.919, 6.041], [0.55, 3.439, 0.659], [1.862, 5.239, 7.589], [3.958, 9.383, 0.83], [6.849, 1.982, 4.995], [10.826, 10.394, 10.158], [6.976, 6.169, 8.939], [6.51, 10.202, 5.153], [8.943, 9.953, 0.888], [0.631, 6.336, 3.933], [3.224, 3.537, 0.341], [0.537, 10.233, 7.694], [9.919, 1.685, 9.424], [1.372, 6.267, 1.591], [7.995, 0.29, 8.339], [2.116, 3.925, 2.919], [0.748, 7.648, 8.326], [5.438, 2.975, 1.134], [4.342, 7.984, 5.596], [10.597, 4.021, 8.016], [5.097, 0.992, 6.422], [4.224, 3.377, 6.932], [8.974, 4.15, 5.533], [6.272, 2.068, 10.181], [9.357, 6.109, 3.719], [4.144, 7.099, 8.309], [10.581, 8.683, 2.445], [6.038, 4.708, 5.579], [5.167, 10.917, 8.562], [3.819, 10.577, 3.781], [2.926, 7.864, 3.138], [9.487, 9.001, 7.367], [0.876, 1.295, 4.06], [7.091, 4.613, 2.879], [3.397, 6.443, 11.05], [0.525, 3.542, 5.673], [7.051, 7.997, 1.554], [4.853, 4.384, 9.581], [6.636, 8.784, 7.421], [1.652, 10.299, 2.0], [5.772, 8.4, 10.321], [8.519, 1.673, 1.111], [2.008, 1.651, 6.973], [1.036, 8.517, 0.077], [2.835, 10.263, 9.263]], "Sn": [[7.664, 5.387, 4.634], [3.291, 6.522, 6.704], [1.908, 5.005, 0.17], [11.09, 10.02, 1.074], [5.456, 0.596, 4.412], [5.123, 6.471, 9.891], [2.767, 9.113, 4.717], [1.163, 9.237, 9.428], [6.15, 6.146, 2.134], [6.633, 1.335, 0.93], [9.898, 11.074, 8.372], [8.129, 7.577, 7.953], [8.329, 5.661, 10.421], [0.916, 0.341, 5.922], [4.657, 10.119, 10.269], [0.065, 8.407, 6.511], [10.57, 6.774, 2.244], [4.048, 3.274, 2.548], [3.536, 0.519, 7.678], [10.678, 4.971, 4.839], [6.308, 8.258, 5.489], [3.483, 11.063, 1.824], [2.521, 5.926, 3.452], [10.012, 2.488, 0.064]], "W": [[0.834, 2.341, 2.605], [0.13, 5.606, 8.238], [4.556, 2.815, 10.358], [7.548, 9.066, 0.215], [5.837, 3.017, 6.224]]}}, "run_times": ["melt and quench on the learned potential PET-MAD-S 1.6 (with VASP's single points, to correct its pressure), 6 runs (98 to 102 atoms): 4,003 to 5,930 s each on 16 vCPUs (AMD EPYC).", "r²SCAN+rVV10 relaxation in VASP, 6 runs (98 to 102 atoms): 397 to 4,184 s each on 16 vCPUs (AMD EPYC, Intel Xeon).", "r²SCAN response to a field in VASP, 4 runs (98 to 102 atoms): 1,650 to 4,162 s each on 16 vCPUs (AMD EPYC, Intel Xeon).", "r²SCAN+rVV10 force constants in VASP, 4 runs (98 to 102 atoms): 632 to 1,109 s each on 16 vCPUs (AMD EPYC, Intel Xeon).", "r²SCAN+rVV10 elastic constants in VASP, 6 runs (98 to 102 atoms): 984 to 2,860 s each on 16 vCPUs (AMD EPYC, Intel Xeon).", "HSE06 levels in VASP, 4 runs (98 to 102 atoms): 195 to 292 s each on 16 vCPUs (AMD EPYC, Intel Xeon).", "r²SCAN optical spectrum in VASP, 4 runs (98 to 102 atoms): 1,999 to 2,956 s each on 16 vCPUs (AMD EPYC)."]}